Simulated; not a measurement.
{"formula": "Tl3TiCl7", "space_group": "Cm", "property": "Bader charges", "method": {"name": "r²SCAN+rVV10, with Bader's analysis of the density", "program": "our DFT code", "known_error": "In our tests on over 100 crystals, our DFT code's and VASP's mean charges of an element differed by 0.01 e in the median, and by about 0.3 e at most, in perchlorates, where our DFT code's match a calculation with all the electrons."}, "notes": ["A Bader charge is not an oxidation state: in a salt it's usually smaller, and in an alloy it also counts how the atoms share the space.", "Our own script averages the atoms' charges, and gives any maximum of the density on a bond between two like atoms of a non-metal or metalloid to those atoms.", "The values leave out spin–orbit coupling.", "The remaining notes are on the crystal's structure and ground state.", "The gap of a halide in r²SCAN+rVV10 is typically 25 to 35% too narrow, by our tests."], "caution": "The crystal's structure or ground state is in some doubt; see the notes after the results.", "values": {"mean_charges_e": {"Tl": 0.77, "Ti": 2.1, "Cl": -0.63}, "mean_basin_volumes_Å3": {"Tl": 31.5, "Ti": 8.3, "Cl": 29.9}}, "structure": {"cell": {"a": 9.54, "b": 9.788, "c": 7.323, "beta": 112.78}, "sites": [["Tl", "2a", 0, 0, 0], ["Tl", "4b", 0.0285, 0.2554, 0.4421], ["Ti", "2a", 0.518, 0, -0.0669], ["Cl", "2a", 0.3756, 0, 0.1293], ["Cl", "2a", 0.6595, 0, 0.7264], ["Cl", "2a", 0.9864, 0, 0.6165], ["Cl", "4b", 0.1834, 0.3295, 0.1264], ["Cl", "4b", 0.3643, 0.1725, 0.7322]], "relaxed_in": "r²SCAN+rVV10", "starting_structure": "a calculated one from the Alexandria database"}, "ground_state": {"method": "r²SCAN+rVV10", "program": "our DFT code", "energy_above_hull_meV_per_atom": 71, "magnetic_order": "none"}, "notes_on_the_results": {"notes": ["The remaining notes are on the crystal's structure and ground state.", "The crystal's relaxation moved far from the starting structure.", "The crystal's strongest bonds, judged by their lengths, formed layers before its relaxation, and now form a three-dimensional network."]}, "run_times": {"this_property": ["Our DFT code, r²SCAN+rVV10 single point with Bader charges (11 atoms, 144 k-points): 22 s on 16 vCPUs (Intel Xeon)."]}}